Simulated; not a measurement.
{"formula": "Ti4Nb3Bi", "space_group": "P4/mmm", "property": "altermagnetism and spin splitting", "method": {"name": "r²SCAN", "program": "dft", "known_error": "Its classing of a given order agreed with a second analysis for all 137 antiferromagnets in our tests, so it is as sure as the calculated order and structure."}, "notes": ["The values leave out spin–orbit coupling.", "The remaining notes are on the crystal's structure and ground state.", "r²SCAN can give a metal moments that are too large, or that the real one lacks, and can choose the wrong order."], "values": {"is_altermagnet": false, "largest_spin_moment_within_a_sphere_μB": 0.88}, "structure": {"cell": {"a": 4.731, "c": 6.556}, "sites": [["Ti", "4i", 0, 0.5, 0.2349], ["Nb", "1a", 0, 0, 0], ["Nb", "1b", 0, 0, 0.5], ["Nb", "1c", 0.5, 0.5, 0], ["Bi", "1d", 0.5, 0.5, 0.5]], "relaxed_in": "r²SCAN", "starting_structure": "a calculated one from the Alexandria database"}, "ground_state": {"method": "r²SCAN", "program": "dft", "energy_above_hull_meV_per_atom": 55, "magnetic_order": "antiferromagnetic"}, "notes_on_the_results": {"notes": ["In the calculated order, spins are opposed in all of the Ti–Ti pairs at 3.08 Å and in all at 3.35 Å. The real crystal's pattern can be another.", "It isn't an altermagnet, since an inversion takes one spin's atoms to the other's, which makes the two spins' bands the same at every k-point. None of the orders that were searched is one."]}}